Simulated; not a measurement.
{"formula": "SrPt3Al2", "space_group": "P6/mmm", "property": "electron–phonon coupling and superconductivity", "method": {"name": "Harmonic phonons and their coupling to the electrons by linear response in PBEsol, with spin–orbit coupling, and then the isotropic Eliashberg equations, with an assumed μ* of 0.13, the conventional value (arXiv:cond-mat/9604124), which we take at the phonons' root mean square energy", "program": "dft", "known_error": "In our tests on 11 heavy superconductors it gave 0.4 to 3.4 times the measured transition temperatures, and typically 0.8 times."}, "notes": ["The mesh of phonons stands for a supercell 11 Å wide. The electrons' smearing of 0.4 eV, with which the phonons were calculated, can hide a weak charge-density wave. For the sums over the Fermi surface, the phonons and their coupling were interpolated onto a much denser mesh.", "A transition temperature of zero means that none was found down to 0.1 K.", "It's in PBEsol since the DFT code's linear response in r²SCAN doesn't take spin–orbit coupling."], "caution": "Some of these results are doubtful; see the notes after them.", "values": {"electron_phonon_coupling_lambda": 0.26, "lambda_by_the_element_that_moves": {"Sr": 0.04, "Pt": 0.16, "Al": 0.06}, "three_lowest_branches_share_of_lambda_percent": 39, "most_strongly_coupled_share_of_the_zone_that_gives_half_of_lambda_percent": 37, "superconducting_temperature_K": 0.0, "superconducting_temperature_at_other_mu_star_K": {"0.10": 0, "0.16": 0}, "superconducting_temperature_anisotropic_K": 0.0, "sommerfeld_coefficient_with_phonon_enhancement_mJ_per_K2_per_mol_of_formula_units": 4.5, "states_of_both_spins_at_fermi_level_per_eV_per_atom": 0.25, "plasma_energy_eV": 5.0, "root_mean_square_fermi_speed_1e6_m_per_s": 0.82, "coupling_weighted_logarithmic_mean_phonon_energy_meV": 12, "coupling_weighted_root_mean_square_phonon_energy_meV": 19, "lambda_times_mean_square_phonon_energy_meV2": 90, "phonon_energy_below_which_half_of_lambda_lies_meV": 10, "highest_phonon_energy_meV": 51}, "structure": {"cell": {"a": 5.69, "c": 3.902}, "sites": [["Sr", "1a", 0, 0, 0], ["Pt", "3g", 0.5, 0, 0.5], ["Al", "2c", "1/3", "2/3", 0]], "relaxed_in": "r²SCAN", "starting_structure": "a measured one from the Crystallography Open Database"}, "ground_state": {"method": "r²SCAN", "program": "dft", "energy_above_hull_meV_per_atom": 0, "magnetic_order": "none"}, "notes_on_the_results": {"notes": ["The values aren't for the structure given, but for the one to which it relaxes again in PBEsol without spin–orbit coupling, where its volume is 1.5% smaller.", "With an eighth of the points on the mesh for the Fermi surface, λ comes out 7% lower. The density of states on the mesh for the Fermi surface is 4% above the converged one, so λ is probably about as much too high. The figure that is given for the states at the Fermi level is the converged one, and not the mesh's. The phonons' own mesh wasn't refined. At q = (0, 0, 0.5) and q = (0.5, 0, 0.5) in the reciprocal axes of the cell that is given, where a distortion would double the primitive cell, the phonons are merely interpolated, so an instability there could be missed."]}, "run_times": {"this_property": ["PBEsol single point, 2 runs (6 atoms): 6 s (96 k-points) and 13 s (1,053 k-points) on 4 vCPUs (AMD EPYC).", "PBEsol relaxation, 2 runs (6 atoms): 12 s (490 k-points, 5 steps) and 17 s (1,053 k-points, 4 steps) on 4 vCPUs (AMD EPYC).", "PBEsol+SOC DFPT electron–phonon coupling with its ground state, Boltzmann resistivity and Eliashberg equations (6 atoms, 324 k-points, 12-point q-mesh, 6,144-point fine k- and q-mesh): 24 min on 60 vCPUs (AMD EPYC).", "Together these used 24 vCPU-hours."]}}